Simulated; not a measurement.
{"formula": "TaNiRhPt", "space_group": "I-4m2", "property": "Bader charges", "method": {"name": "r²SCAN, with Bader's analysis of the density", "program": "our DFT code", "known_error": "In our tests on over 100 crystals, our DFT code's and VASP's mean charges of an element differed by 0.01 e in the median, and by about 0.3 e at most, in perchlorates, where our DFT code's match a calculation with all the electrons."}, "notes": ["A Bader charge is not an oxidation state: in a salt it's usually smaller, and in an alloy it also counts how the atoms share the space.", "Our own script averages the atoms' charges, and gives any maximum of the density on a bond between two like atoms of a non-metal or metalloid to those atoms.", "Electrons between the atoms, as in an electride, count as an atom's unless the density has a maximum there.", "The values leave out spin–orbit coupling."], "values": {"mean_charges_e": {"Ta": 1.64, "Ni": -0.08, "Rh": -0.54, "Pt": -1.01}, "mean_basin_volumes_Å3": {"Ta": 12.1, "Ni": 11.3, "Rh": 15.4, "Pt": 17.8}}, "structure": {"cell": {"a": 3.865, "c": 7.581}, "sites": [["Ta", "2a", 0, 0, 0], ["Ni", "2b", 0, 0, 0.5], ["Rh", "2c", 0, 0.5, 0.25], ["Pt", "2d", 0, 0.5, 0.75]], "relaxed_in": "r²SCAN", "starting_structure": "a calculated one from the Alexandria database"}, "ground_state": {"method": "r²SCAN", "program": "our DFT code", "energy_above_hull_meV_per_atom": 31, "magnetic_order": "none"}, "run_times": {"this_property": ["Our DFT code, r²SCAN single point with Bader charges (4 atoms, 3,456 k-points): 34 s on 4 vCPUs (AMD EPYC)."]}}